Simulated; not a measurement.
{"formula": "YNbPd2Sn2", "space_group": "Pmn2_1", "property": "elastic stiffness", "method": {"name": "r²SCAN, from the stresses under strains of about 1% with the atoms relaxed, at 0 K", "program": "dft", "known_error": "In our tests of r²SCAN on semiconductors and insulators without moments, the bulk modulus was typically 6% from the measured one (167 crystals), and the shear modulus 4%, mostly too high (57). The strained cells have tetrahedra with Blöchl's correction."}, "notes": ["The constants are the independent ones, in Voigt's notation, with x along a and y in the plane of a and b.", "The first three moduli are a polycrystal's, as Hill's means of Reuss's and Voigt's bounds, and they give the sound speeds and the Debye temperature. The hydrostatic bulk modulus is a single crystal's, in the limit of zero pressure. The minimum conductivity is Cahill's estimate of what vibrations alone would carry in the same solid fully disordered, at high temperature, and isn't the crystal's.", "An elastically stable crystal can still have unstable vibrations.", "The values leave out spin–orbit coupling.", "The remaining notes are on the crystal's structure and ground state.", "In an intermetallic compound, boride, carbide or silicide of a transition metal, the gap in r²SCAN can be too wide as well as too narrow."], "structure": {"cell": {"a": 4.498, "b": 9.052, "c": 6.425}, "sites": [["Y", "2a", 0, 0.1219, 0], ["Nb", "2a", 0, 0.6238, 0.0054], ["Pd", "2a", 0, 0.3886, 0.2633], ["Pd", "2a", 0, 0.8554, 0.2385], ["Sn", "2a", 0, 0.1334, 0.4929], ["Sn", "2a", 0, 0.6206, 0.5158]], "relaxed_in": "r²SCAN", "starting_structure": "a calculated one from the Open Quantum Materials Database"}, "values": {"bulk_modulus_GPa": 115, "shear_modulus_GPa": 53.2, "young_modulus_GPa": 138, "poisson_ratio": 0.3, "elastically_stable": true, "elastic_constants_GPa": {"C11": 193, "C12": 75.3, "C13": 85.7, "C22": 182, "C23": 81.4, "C33": 179, "C44": 56.8, "C55": 59.7, "C66": 46.9}, "density_g_per_cm3": 8.03, "hydrostatic_bulk_modulus_GPa": 115, "bulk_modulus_bounds_GPa": [115, 115], "shear_modulus_bounds_GPa": [53.0, 53.5], "universal_anisotropy_index": 0.05, "bulk_over_shear_modulus": 2.17, "young_moduli_along_x_y_z_GPa": [143, 136, 126], "linear_compressibilities_along_x_y_z_per_TPa": [2.68, 3.08, 2.9], "longitudinal_sound_speed_km_per_s": 4.82, "transverse_sound_speed_km_per_s": 2.58, "mean_sound_speed_km_per_s": 2.88, "debye_temperature_K": 307, "minimum_lattice_thermal_conductivity_W_per_m_K": 0.71}, "ground_state": {"method": "r²SCAN", "program": "dft", "energy_above_hull_meV_per_atom": 30, "magnetic_order": "none"}, "run_times": {"this_property": ["r²SCAN relaxation in a fixed cell for the elastic constants, 6 runs (12 atoms, 1,320 k-points): from 2.0 min to 4.8 min (both of those: 4 steps) on 16 vCPUs (Intel Xeon), summing to 17 min."]}}